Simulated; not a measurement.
{"formula": "LaZnGa6", "space_group": "P4/mmm", "property": "electron–phonon coupling and superconductivity", "method": {"name": "Harmonic phonons and their coupling to the electrons by linear response in r²SCAN, without spin–orbit coupling, and then the isotropic Eliashberg equations, with an assumed μ* of 0.13, the conventional value (arXiv:cond-mat/9604124), which we take at the phonons' root mean square energy", "program": "dft", "known_error": "In our tests on 39 superconductors it gave 0.3 to 5.5 times the measured transition temperature, and typically 1.3 times, on 20 its λ was typically 1.5 times the value inferred from experiment, and a few metals that hardly superconduct, or don't, got transitions of up to 12 K."}, "notes": ["The mesh of phonons stands for a supercell 12 Å wide. The electrons' smearing of 0.4 eV, with which the phonons were calculated, can hide a weak charge-density wave. For the sums over the Fermi surface, the phonons and their coupling were interpolated onto a much denser mesh.", "Our own script gets the gap at 0 K, which is Δ and not 2Δ, from the isotropic transition by Mitrović's fit, the coherence length from that gap, and the penetration depth from λ and the plasma energy, as means over directions for a crystal without defects."], "caution": "Some of these results are doubtful; see the notes after them.", "values": {"electron_phonon_coupling_lambda": 0.5, "lambda_by_the_element_that_moves": {"La": 0.09, "Zn": 0.06, "Ga": 0.35}, "three_lowest_branches_share_of_lambda_percent": 28, "most_strongly_coupled_share_of_the_zone_that_gives_half_of_lambda_percent": 36, "superconducting_temperature_K": 0.71, "superconducting_temperature_at_other_mu_star_K": {"0.10": 1.2, "0.16": 0.36}, "superconducting_temperature_anisotropic_K": 0.76, "superconducting_temperature_by_mcmillans_formula_K": 0.84, "superconducting_temperature_by_allen_and_dynes_formula_K": 0.85, "superconducting_gap_meV": 0.11, "london_penetration_depth_nm": 40, "coherence_length_nm": 1300, "sommerfeld_coefficient_with_phonon_enhancement_mJ_per_K2_per_mol_of_formula_units": 7.6, "states_of_both_spins_at_fermi_level_per_eV_per_atom": 0.27, "plasma_energy_eV": 6.1, "root_mean_square_fermi_speed_1e6_m_per_s": 1.01, "coupling_weighted_logarithmic_mean_phonon_energy_meV": 10, "coupling_weighted_root_mean_square_phonon_energy_meV": 14, "lambda_times_mean_square_phonon_energy_meV2": 90, "phonon_energy_below_which_half_of_lambda_lies_meV": 9.4, "highest_phonon_energy_meV": 31}, "structure": {"cell": {"a": 4.556, "c": 7.491}, "sites": [["La", "1a", 0, 0, 0], ["Zn", "1b", 0, 0, 0.5], ["Ga", "2h", 0.5, 0.5, 0.1631], ["Ga", "4i", 0, 0.5, 0.3271]], "relaxed_in": "r²SCAN", "starting_structure": "a calculated one from the Alexandria database"}, "ground_state": {"method": "r²SCAN", "program": "dft", "energy_above_hull_meV_per_atom": 0, "magnetic_order": "none"}, "notes_on_the_results": {"notes": ["The density of states is averaged over much less than 0.1 eV, and a mean over that range differs from it.", "The anisotropic transition temperature is from equations that let the gap vary over the Fermi surface, and follow the density of states away from the Fermi level. At a quarter of that temperature, the middle 90% of the states at the Fermi level have gaps of 0.089 to 0.145 meV, a spread of 51% of their mean. With a transition under 1 K, that spread is unsure, and isn't among the values.", "With an eighth of the points on the mesh for the Fermi surface, λ comes out 2% lower, and the transition within 0.1 K. The full mesh's density of states is within 3% of the converged one. The phonons' own mesh wasn't refined. At q = (0, 0, 0.5), q = (0.5, 0, 0.5) and q = (0.5, 0.5, 0.5) in the reciprocal axes of the cell that is given, where a distortion would double the primitive cell, the phonons are merely interpolated, so an instability there could be missed."]}, "run_times": {"this_property": ["r²SCAN single point, 2 runs (8 atoms): 6 s (75 k-points) and 15 s (576 k-points) on 4 vCPUs (Intel Xeon).", "r²SCAN relaxation (8 atoms, 256 k-points, 3 steps): 15 s on 4 vCPUs (Intel Xeon).", "r²SCAN DFPT electron–phonon coupling with its ground state, Boltzmann resistivity and Eliashberg equations (8 atoms, 216 k-points, 8-point q-mesh, 4,096-point fine k- and q-mesh): 36 min on 60 vCPUs (Intel Xeon).", "Together these used 36 vCPU-hours."]}}